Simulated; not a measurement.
{"formula": "K2CrSnF6", "space_group": "C2/m", "property": "relaxed structure and formation energy", "method": {"name": "r²SCAN+U (U = 1 eV on Cr)", "program": "dft", "known_error": "On oxides and halides with a U in our tests, it missed measured formation enthalpies by 0.03 eV per atom and volumes by 1% on average. Its competing phases and elements may have used any of our builds. Put on one zero, their energies agreed within 0.13 meV per atom in nine of ten, but about one magnetic run in fifty ended in another state."}, "notes": ["A learned potential took the relaxation's first steps, and DFT finished it. No distortion of lower symmetry was looked for, except any that an order of spins or orbitals brings, so the crystal may be unstable against one.", "The values with spin–orbit coupling rest on a further run, with no atom moved and the spins started along c. All the others leave it out.", "The hull is built from a list of measured and predicted phases of these elements, in the same method. Most of those were relaxed by a learned potential and then loosely by DFT, which in a few left the potential's cell as it was.", "The energies of the metals with a U, and of O₂, F₂ and Cl₂, each have a shift that is fitted to measured formation enthalpies.", "In our tests on fluorides of Cr and Co, the method favoured the metal's higher valence by about 0.2 eV per metal atom, which bears on the energy above the hull.", "A label such as F1 counts that element's sites, in the structure's order.", "The formation energy is relative to bcc K, Cr's fitted energy, grey Sn and F₂'s fitted energy.", "Our list of phases has no other structure of this formula, so none was compared.", "Its gap is called direct or indirect in the zone of the magnetic cell, which is twice as large as the crystal's primitive cell and folds its bands.", "In our tests on five chlorides and bromides, the gap in r²SCAN with a U was up to 1.5 eV too narrow. We have tested no fluoride, whose gap may be several eV too narrow.", "r²SCAN+U can choose the wrong magnetic order, or give one to a crystal that really has none."], "caution": "Some of these results are doubtful; see the notes after them.", "values": {"formation_energy_eV_per_atom": -2.7, "energy_above_hull_meV_per_atom": 173, "band_gap_eV": 1.98, "gap_is_direct": false, "least_direct_gap_eV": 2.06, "density_g_per_cm3": 3.61, "volume_Å3_per_atom": 16.7, "magnetic_order": "antiferromagnetic", "kind_of_order_is_decided_in_this_method": true, "net_moment_μB_per_formula_unit": 0.0, "formation_energy_with_spin_orbit_eV_per_atom": -2.696, "band_gap_with_spin_orbit_eV": 1.96, "dimensions_of_bonding": 3, "is_polar": false, "nearest_neighbours_Å": {"Cr–F": 2.0, "Sn–F": 2.32, "K–F": 2.64}, "neighbours": {"K": "9 F at 2.64 to 3.36 Å [1 more F at 3.54 Å]", "Cr": "6 F (4 at 2.00 and 2 at 2.40 Å) [CrF₆ octahedron, uneven bonds]", "Sn": "6 F (2 at 2.32 and 4 at 2.39 Å) [SnF₆ octahedron, angles 81 to 99°]", "F1": "1 Sn at 2.32 Å, 1 Cr at 2.40 Å and 3 K (1 at 2.64 and 2 at 3.03 Å)", "F2": "1 Cr at 2.00 Å, 1 Sn at 2.39 Å (Cr–F–Sn 154°) and 3 K (1 at 2.71, 1 at 2.78 and 1 at 3.36 Å)"}, "shortest_distances_of_other_pairs_Å": {"K–Cr": 3.69, "K–Sn": 3.74}, "lowest_mixture_of_other_formulas": [{"formula": "K2CrF5", "space_group": "Pnma", "share_of_atoms": 0.6, "formation_energy_eV_per_atom": -3.136, "structure_is_by_analogy": true}, {"formula": "KSn2F5", "space_group": "P1", "share_of_atoms": 0.2, "formation_energy_eV_per_atom": -2.623, "structure_is_from": "the Materials Project"}, {"formula": "KCrF4", "space_group": "Pnma", "share_of_atoms": 0.15, "formation_energy_eV_per_atom": -3.113, "structure_is_from": "the Materials Project"}, {"formula": "Sn", "share_of_atoms": 0.05}], "energy_above_that_mixture_meV_per_atom": 173}, "structure": {"cell": {"a": 10.691, "b": 5.909, "c": 6.177, "beta": 121.12}, "sites": [["K", "4i", 0.2592, 0, 0.7741], ["Cr", "2a", 0, 0, 0], ["Sn", "2d", 0, 0.5, 0.5], ["F", "4i", 0.2503, 0, 0.3387], ["F", "8j", 0.0533, 0.2364, 0.8309]], "relaxed_in": "r²SCAN+U (U = 1 eV on Cr)", "before_relaxation": {"source": "a calculated one from the Alexandria database", "space_group": "C2/m", "cell": {"a": 10.885, "b": 6.094, "c": 6.241, "beta": 122.09}, "sites": [["K", "4i", 0.2568, 0, 0.772], ["Cr", "2a", 0, 0, 0], ["Sn", "2d", 0, 0.5, 0.5], ["F", "4i", 0.2502, 0, 0.3396], ["F", "8j", 0.0516, 0.2353, 0.8261]]}}, "notes_on_the_results": {"notes": ["Through its 6 F, Cr shares corners with 6 Sn. Through its 6 F, Sn shares corners with 6 Cr. That count leaves out K.", "Occupations of the d shells' natural orbitals, out of 1 for each spin, with U = 1 eV on Cr: Cr, majority 0.99 × 2, 0.98, 0.95, 0.18 and minority 0.13, 0.07, 0.05, 0.04 × 2.", "The electrons with a U may settle in several states, and this is the lowest that a search found in this cell."]}, "run_times": {"relaxation_and_ground_state": ["The learned potential PET-OMat, first guess at the structure, which DFT may not use (10 atoms): 8 s on 4 vCPUs (AMD EPYC).", "r²SCAN+U single point, 10 runs (spin-polarised): from 6 s (10 atoms, 48 k-points) to 8 s (20 atoms, 36 k-points, light settings) on 4 vCPUs (AMD EPYC), summing to 67 s.", "r²SCAN+U single point, 5 runs (spin-polarised): from 9 s (20 atoms, 32 k-points, light settings) to 21 s (10 atoms, 240 k-points) on 16 vCPUs (Intel Xeon), summing to 75 s.", "r²SCAN+U search for the lowest filling of the orbitals, 2 runs (spin-polarised, light settings): 4 s (10 atoms, 16 k-points) and 9 s (20 atoms, 15 k-points) on 4 vCPUs (AMD EPYC).", "r²SCAN+U relaxation (10 atoms, 48 k-points, spin-polarised, 7 steps): 13 s on 16 vCPUs (Intel Xeon).", "r²SCAN+U single point with band energies, 4 runs (20 atoms, spin-polarised): from 8 s (24 k-points, bands at 12 k-points) to 39 s (120 k-points, bands at 55 k-points) on 16 vCPUs, summing to 97 s.", "r²SCAN+U+SOC single point with band energies (20 atoms, 24 k-points, bands at 12 k-points): 21 s on 16 vCPUs (Intel Xeon).", "Together these used 61 vCPU-minutes."]}}